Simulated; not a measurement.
{"formula": "CaPdAuSn", "space_group": "F-43m", "property": "plasma frequency and Fermi velocity", "method": {"name": "r²SCAN", "program": "The DFT code and BoltzTraP2 26.3.1", "known_error": "In our tests on 28 metals, its plasma frequencies missed the measured ones by 13% in the median and were mostly too high, most of all in the magnets Fe and FeSn, at 1.7 and 2.6 times the measured."}, "notes": ["BoltzTraP2 interpolated the bands from 560 irreducible k-points. The sums over the Fermi surface are at 300 K, without spin–orbit coupling. The plasma frequency is Drude's, unscreened. All electrons are taken to have one mean free path λ, which isn't calculated. Correlations that make electrons heavier are left out."], "values": {"plasma_frequency_eV": 6.11, "rms_fermi_velocity_1e5_m_per_s": 8.74, "resistivity_times_mean_free_path_1e-16_ohm_m2": 12.0}, "structure": {"cell": {"a": 6.86}, "sites": [["Ca", "4a", 0, 0, 0], ["Pd", "4c", 0.25, 0.25, 0.25], ["Au", "4d", 0.75, 0.75, 0.75], ["Sn", "4b", 0.5, 0.5, 0.5]], "relaxed_in": "r²SCAN", "starting_structure": "a calculated one from the Alexandria database"}, "ground_state": {"method": "r²SCAN", "program": "dft", "energy_above_hull_meV_per_atom": 119, "magnetic_order": "none"}, "notes_on_the_results": {"notes": ["On their own k-mesh, these sums have 0.38 states per eV and atom at the Fermi level."]}, "run_times": {"this_property": ["r²SCAN single point with band energies, 7 runs (4 atoms, 8×8×8 k-mesh): from 8 s (bands at 45 k-points) to 33 s (bands at 320 k-points) on 4 vCPUs, summing to 2.4 min.", "BoltzTraP2, band interpolation and Boltzmann transport, 4 runs (4 atoms, 4 bands): from 7 s (45 irreducible k-points) to 14 s (560 irreducible k-points) on 4 vCPUs (AMD EPYC), summing to 41 s.", "Together these used 12 vCPU-minutes."]}}